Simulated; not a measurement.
{"formula": "Na3VP3O9N", "space_group": "P2_13", "property": "band gap and magnetic moments under pressure", "method": {"name": "r²SCAN+U (U = 1 eV on V), from cells of slightly less and more volume with the shape and atoms relaxed, at 0 K", "program": "dft", "known_error": "In our tests of r²SCAN on nine mostly stiff crystals without moments, the gap's dE/d ln V was on average 1.0 eV from the measured one and its dE/dP 7 meV per GPa, though a soft crystal's error per GPa can be many times that, and those tests say nothing of a magnet's slopes."}, "notes": ["The remaining notes are on the crystal's structure and ground state.", "In our tests on oxides, the gap in r²SCAN with a U missed measured ones by 0.5 eV on average, and was about as often too wide as too narrow.", "r²SCAN+U can choose the wrong magnetic order, or give one to a crystal that really has none."], "caution": "Some of these results are doubtful; see the notes after them.", "values": {"gap_slope_with_pressure_meV_per_GPa": 10.9, "gap_slope_with_log_volume_eV": -0.64, "least_direct_gap_slope_with_log_volume_eV": -0.66, "log_moment_slope_with_log_volume": 0.0, "hydrostatic_bulk_modulus_GPa": 58.8}, "structure": {"cell": {"a": 9.423}, "sites": [["Na", "4a", 0.0088, 0.0088, 0.0088], ["Na", "4a", 0.392, 0.392, 0.392], ["Na", "4a", 0.8016, 0.8016, 0.8016], ["V", "4a", 0.5798, 0.5798, 0.5798], ["P", "12b", 0.0834, 0.245, 0.3325], ["O", "12b", 0.0002, 0.1113, 0.372], ["O", "12b", 0.0226, 0.8532, 0.2272], ["O", "12b", 0.0485, 0.8317, 0.8087], ["N", "4a", 0.1966, 0.1966, 0.1966]], "relaxed_in": "r²SCAN+U (U = 1 eV on V)", "starting_structure": "a measured one from the Crystallography Open Database"}, "ground_state": {"method": "r²SCAN+U", "program": "dft", "energy_above_hull_meV_per_atom": 0, "band_gap_eV": 1.76, "magnetic_order": "ferromagnetic", "kind_of_order_is_decided_in_this_method": false}, "notes_on_the_results": {"notes": ["With 2% less and more volume (steps of 0.02 in ln V), and the shape and atoms relaxed, in the same magnetic order, the pressure changes by +1.23 and −1.12 GPa, which is a bulk modulus of 58.8 GPa.", "The r²SCAN+U gap changes by +12 meV when squeezed and by −14 meV when stretched, so dE/d ln V is −0.64 eV and dE/dP is 10.9 meV per GPa.", "The least direct gap changes by +12 meV when squeezed and by −14 meV when stretched, so its dE/d ln V is −0.66 eV and its dE/dP is 11.2 meV per GPa.", "The integral of the spin density's size, which is 0.12 μB per atom, changes by 0.00% when squeezed and by 0.00% when stretched, so d ln m/d ln V is 0.00. The net moment doesn't change.", "A slope of under 1 eV in the volume is within the method's error, so even its sign is unsure.", "The remaining notes are on the crystal's structure and ground state.", "The magnetic order is undecided, since the lowest states are too close to rank with confidence.", "The gap depends on the order: in r²SCAN+U and on the same k-points, another state, with opposed spins and no net moment, has a gap that is 0.07 eV wider."]}, "run_times": {"this_property": ["r²SCAN+U relaxation in a fixed cell, 3 runs (68 atoms, 54 k-points, spin-polarised): from 66 s (3 steps) to 2.7 min (6 steps) on 16 vCPUs (Intel Xeon), summing to 6.1 min.", "r²SCAN+U single point with band energies, 3 runs (68 atoms, 54 k-points, spin-polarised): from 64 s (bands at 27 k-points) to 2.0 min (bands at 26 k-points) on 16 vCPUs, summing to 4.2 min.", "Together these used 2.7 vCPU-hours."]}}